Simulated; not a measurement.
{"formula": "SrIrO3", "space_group": "C2/c", "property": "magnetocrystalline anisotropy and orbital moments", "method": {"name": "r²SCAN with spin–orbit coupling, by second variation with a local stand-in for r²SCAN's exchange–correlation kernel in the spins' response", "program": "dft", "known_error": "On 20 ferromagnetic metals in our tests, given their measured structures and orders, it had the measured easy direction for 15 and the anisotropy constant within a factor of two for 10, but another order can reverse its sign."}, "notes": ["These values belong to the calculated collinear order, which may well not be the real one, and another order would have others.", "The finest k-mesh has 2,688 points, with 77 empty bands and a smearing of 0.1 eV.", "An element's sites are numbered as they come in the structure.", "The remaining notes are on the crystal's structure and ground state.", "The crystal's structure is within 0.1 Å of space group R-3c.", "Without a U, r²SCAN can turn an insulating oxide or halide with moments into a metal.", "The magnetic orders were compared without spin–orbit coupling, which is strong on Ir, and can change which is lowest.", "r²SCAN can give a metal moments that are too large, or that the real one lacks, and can choose the wrong order."], "values": {"anisotropy_constant_MJ_per_m3": null}, "structure": {"cell": {"a": 9.409, "b": 5.671, "c": 5.496, "beta": 123.1}, "sites": [["Sr", "4e", 0, 0.2486, 0.25], ["Ir", "4c", 0.25, 0.25, 0], ["O", "4e", 0, 0.6749, 0.25], ["O", "8f", 0.2112, 0.0327, 0.679]], "relaxed_in": "r²SCAN", "starting_structure": "a calculated one from the Open Quantum Materials Database"}, "ground_state": {"method": "r²SCAN", "program": "dft", "energy_above_hull_meV_per_atom": 57, "magnetic_order": "ferromagnetic"}, "notes_on_the_results": {"notes": ["None of the figures below is given as a value, since it is an oxide or a halide that comes out as a metal, which is often false and then spoils the anisotropy.", "Spin–orbit coupling is added to the collinear state by second variation. In r²SCAN the spin moments within atomic spheres are Ir 0.47, O1 0.11, O2 0.11 μB. The net spin moment gives μ₀M = 0.19 T.", "The easiest direction comes out as [1 0 −0.44]. Spins along [0.41 0 1] cost 5.89 meV per magnetic atom more, and along b, the hardest, 8.24. The barrier between the first two is K = 15.37 MJ/m³, to within about 1.11 from the k-points and their smearing.", "Orbital moments within atomic spheres, in second variation, with the spins along [1 0 −0.44] and then along [0.41 0 1], and positive where parallel to the atom's spin: Ir 0.112 and 0.155; O1 0.018 and 0.017; O2 0.013 and 0.016 μB.", "The remaining notes are on the crystal's structure and ground state.", "The crystal lies 57 meV per atom above another structure of this formula, one built by analogy with a form of CaIrO₃, in space group Cmcm.", "Another structure of this formula, one from the Materials Project in space group C2/c, lies 21 meV per atom below the crystal.", "Spin–orbit coupling takes the ground state's largest spin moment from 0.47 to 0.17 μB."]}, "run_times": {"this_property": ["r²SCAN single point with force-theorem magnetic anisotropy, 2 runs (10 atoms, 336 k-points, spin-polarised): 30 s and 1.7 min (2,688-point k-mesh for the non-self-consistent bands) on 16 vCPUs.", "pymatgen, Ewald sums of magnetic dipoles: 1 s on 4 vCPUs (AMD EPYC).", "Together these used 36 vCPU-minutes."]}}